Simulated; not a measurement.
{"formula": "NpPtGa5", "space_group": "P4/mmm", "property": "orbital make-up of the electronic states", "method": {"name": "r²SCAN, with Löwdin's projections of the states", "program": "our DFT code", "known_error": "In our tests on 61 crystals, our DFT code and VASP agreed within 0.05 eV on a centre and 1 point on a share nine times in ten, but another choice of orbitals often changes a share by 10 to 60% of itself, and typically moves a centre by 0.1 eV, or by 0.3 for an early metal's d and 0.7 for a metal's p."}, "notes": ["Our DFT code projects the states on free atoms' orbitals, made orthogonal by Löwdin's method, and our own script averages over energy, so counts and shares are approximate.", "A shell's centre is the mean energy of the middle 80% of its filled states, over all its element's atoms, and its marks are the means around their 10% and 90% points. Its count includes its share of the bonds, so a formally empty shell has one too.", "Energies are from the Fermi level, and states are counted down to −12 eV, or −17 for Np 6d, Ga 4s and Ga 4p. A shell may have gaps between its marks, so its centre is a mean and needn't be a level. Weight in a distant band can pull a mark far out, and the centre too.", "In reality the 5f states of Np are much changed by spin–orbit coupling and by correlation, which are left out, so their figures are only a rough guide.", "Densities of states are of both spins, and are converged to about 5%, except beside narrow peaks and in dips. Those at the Fermi level are averaged over about 0.1 eV, so beside a steep edge they take in its tail.", "The rest of the states lies in shells that aren't named, such as most elements' outer s, or in no orbital, as between the atoms. Most metals' empty p shells aren't projected on, so their neighbours' counts and shares take in part of that weight.", "The d shell of Np is wide enough to take in part of the neighbours' states, so its weight in the filled states and at the Fermi level can be too high.", "These states are calculated without spin–orbit coupling, which would split Pt 5d.", "The remaining notes are on the crystal's structure and ground state.", "A partly filled 5f shell has several states in r²SCAN, and a calculation can end in one that is up to 0.1 eV per atom above the lowest, with another gap and another ranking of the magnetic orders. In our tests, r²SCAN's volumes for metals with moments on uranium, plutonium or americium ran from 6% too small to 15% too large.", "The ground state's moments on neptunium are the spins alone, without the orbital moments that spin–orbit coupling brings. The real moments on neptunium, and their order, may be quite different, and in many such metals they vanish.", "DFT can miss strong correlation in the 5f bands of neptunium, so the real states at the Fermi level may be quite different.", "r²SCAN can give a metal moments that are too large, or that the real one lacks, and can choose the wrong order."], "structure": {"cell": {"a": 4.334, "c": 6.867}, "sites": [["Np", "1a", 0, 0, 0], ["Pt", "1b", 0, 0, 0.5], ["Ga", "1c", 0.5, 0.5, 0], ["Ga", "4i", 0, 0.5, 0.2978]], "relaxed_in": "r²SCAN", "starting_structure": "a calculated one from the Alexandria database"}, "values": {"filled_shells": {"Np 6d": {"electrons_per_atom": 3.0, "centre_eV": -3.53, "lower_mark_eV": -7.7, "upper_mark_eV": -0.9}, "Np 5f": {"electrons_per_atom": 4.1, "centre_eV": -1.1, "lower_mark_eV": -2.0, "upper_mark_eV": -0.4}, "Pt 5d": {"electrons_per_atom": 8.8, "centre_eV": -4.56, "lower_mark_eV": -6.5, "upper_mark_eV": -2.6}, "Ga 4s": {"electrons_per_atom": 1.0, "centre_eV": -6.55, "lower_mark_eV": -9.6, "upper_mark_eV": -2.5}, "Ga 4p": {"electrons_per_atom": 1.9, "centre_eV": -3.69, "lower_mark_eV": -8.3, "upper_mark_eV": -0.9}}, "states_at_the_fermi_level_per_eV_per_atom": 0.38, "mean_states_per_eV_per_atom_in_ranges_from_the_fermi_level": {"−1.5 to 0 eV": 0.6, "−0.3 to 0 eV": 0.36, "0 to 0.3 eV": 0.42, "0 to 1.5 eV": 0.61}, "shares_at_the_fermi_level_percent": {"Np 5f": 41, "Ga 4p": 33, "Np 6d": 11, "Ga 4s": 8, "Pt 5d": 5, "the rest": 3}, "states_at_the_fermi_level_per_eV_per_atom_of_its_element": {"Np 6d": 0.28, "Np 5f": 1.08, "Pt 5d": 0.12, "Ga 4s": 0.043, "Ga 4p": 0.17}}, "ground_state": {"method": "r²SCAN", "program": "our DFT code", "energy_above_hull_meV_per_atom": 0, "magnetic_order": "antiferromagnetic"}, "notes_on_the_results": {"notes": ["Within 1.5 eV of the Fermi level the density of states, per eV and atom and averaged over about 0.1 eV, is highest (0.91) at −0.95 eV. It stays above half of that from −2.83 to −0.53 eV, which reaches beyond those 1.5 eV. Within 1.5 eV of the Fermi level it is lowest (0.35) at −0.20 eV."]}, "run_times": {"this_property": ["Our DFT code, r²SCAN single point with density of states (14 atoms, 160 k-points, 1,200-point k-mesh for the density of states, spin-polarised): 1.8 min on 16 vCPUs (Intel Xeon)."]}}